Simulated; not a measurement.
{"formula": "KF", "space_group": "Fm-3m", "property": "the electronic and static permittivities, Born charges and optical vibrations at Γ", "method": {"name": "the dielectric response, starting from the crystal as relaxed in PBEsol", "program": "our DFT code", "run_in": "PBEsol", "as_run": ["Our DFT code calculated the response to a field and the vibrations at Γ by perturbation theory in PBEsol, for the relaxed crystal."], "by_quantity": ["birefringence: PBEsol, of the electrons alone, at long wavelengths; in size", "refractive index: PBEsol, of the electrons alone, at long wavelengths"], "in_general": "Perturbation theory gives the electronic permittivity and, except in most magnets, the Born charges. Where it can't take the ground state's functional, another stands in. Harmonic vibrations give the ions' part. Against measurements, r²SCAN's electronic permittivity was typically 5% off (HSE06's 2%), at worst 31% high or 66% low, and the top frequency 3%. Across 120 crystals, r²SCAN's static permittivity was typically 4% off below 20, and 21% above. Our DFT code gives the electrons' response and force constants. A repeat uses VASP. Our own scripts take slopes where runs give only forces or Berry phases, impose symmetry and sum rules, find the modes, and apply Gonze and Lee's formulas."}, "notes": ["Our DFT code calculated the response to a field and the vibrations at Γ by perturbation theory in PBEsol, for the relaxed crystal."], "structure": {"cell": {"a": 5.307}, "sites": [["K", "4a", 0, 0, 0], ["F", "4b", 0.5, 0.5, 0.5]], "relaxed_in": "PBEsol", "starting_structure": "a measured one from the Crystallography Open Database"}, "values": {"electronic_permittivity": 2.02, "static_permittivity": 6.2, "refractive_index": 1.422, "birefringence": 0, "lowest_optical_vibration_at_Γ_in_cm⁻¹": 179, "highest_vibration_at_Γ_without_the_longitudinal_shift_in_cm⁻¹": 179, "highest_vibration_at_Γ_with_the_longitudinal_shift_in_cm⁻¹": 314}, "notes_on_the_results": {"notes": ["Electronic permittivity ε∞, with the ions held: 2.02. Well below the gap and above the vibrations, the mean gives a refractive index of 1.422.", "Born charges in e, as means over directions: K +1.14, F −1.14.", "Static permittivity, with the ions free and the cell held: 6.20. The ions' part comes from the vibration at 179 cm⁻¹, whose kinetic energy is 67% F and 33% K.", "Optical vibrations at Γ, without the longitudinal shift, in cm⁻¹: 179* (×3). Those marked * are infrared-active. With the field that a long polar wave brings, the highest frequency in any direction is 314 cm⁻¹."]}, "run_times": {"this_calculation": ["Our DFT code, PBEsol DFPT Γ-point phonons, permittivity and Born charges with their ground state (2 atoms, 6×6×6 k-mesh): 2 s on 4 vCPUs (Intel Xeon)."]}}